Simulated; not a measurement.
{"formula": "CaRh4In6", "space_group": "I-42m", "property": "relaxed structure and formation energy", "method": {"name": "r²SCAN", "program": "dft", "known_error": "On alloys and other crystals with few anions or none in our tests, it missed measured formation enthalpies by 0.05 eV per atom and volumes by 1.5% on average. Its competing phases and elements may have used any of our builds. Put on one zero, their energies agreed within 0.13 meV per atom in nine of ten, but about one magnetic run in fifty ended in another state."}, "notes": ["A learned potential took the relaxation's first steps, and DFT finished it. No distortion of lower symmetry was looked for, except any that an order of spins or orbitals brings, so the crystal may be unstable against one.", "The hull is built from a list of measured and predicted phases of these elements, in the same method. Most of those were relaxed by a learned potential and then loosely by DFT, which in a few left the potential's cell as it was.", "In our tests the cohesive energies of 22 transition metals missed by 0.4 eV per atom on average, and a compound carries its elements' errors in proportion.", "The states at the Fermi level are averaged over about 0.1 eV.", "A label such as In1 counts that element's sites, in the structure's order.", "The formation energy is relative to fcc Ca, fcc Rh and tetragonal In.", "Our list of phases has no other structure of this formula, so none was compared."], "values": {"formation_energy_eV_per_atom": -0.454, "energy_above_hull_meV_per_atom": 95, "cohesive_energy_eV_per_atom": 3.93, "band_gap_eV": 0.0, "states_at_fermi_level_per_eV_per_atom": 0.55, "unenhanced_sommerfeld_coefficient_mJ_per_K2_per_mol_of_atoms": 1.3, "density_g_per_cm3": 8.01, "volume_Å3_per_atom": 21.49, "magnetic_order": "none", "dimensions_of_bonding": 3, "is_polar": false, "nearest_neighbours_Å": {"Rh–In": 2.6, "Ca–Rh": 3.29}, "neighbours": {"Ca": "4 Rh at 3.29 Å and 12 In (4 at 3.39, 4 at 3.45 and 4 at 3.75 Å)", "Rh": "6 In at 2.60 to 2.81 Å, 2 Rh at 2.80 Å and 1 Ca at 3.29 Å", "In1": "4 Rh at 2.67 Å, 4 In at 3.27 Å and 2 Ca at 3.45 Å", "In2": "4 Rh (1 at 2.60, 2 at 2.75 and 1 at 2.81 Å), 3 In (2 at 3.27 and 1 at 3.50 Å) and 2 Ca at 3.39 and 3.75 Å [4 more In at 3.69 Å]"}, "lowest_mixture_of_other_formulas": [{"formula": "Rh5In6", "space_group": "P-3m1", "share_of_atoms": 0.667, "formation_energy_eV_per_atom": -0.512, "structure_is_from": "our own calculations"}, {"formula": "CaRhIn2", "space_group": "Pnma", "share_of_atoms": 0.242, "formation_energy_eV_per_atom": -0.633, "structure_is_from": "the Materials Project"}, {"formula": "CaIn2", "space_group": "P6_3/mmc", "share_of_atoms": 0.091, "formation_energy_eV_per_atom": -0.594, "structure_is_from": "the Materials Project"}], "energy_above_that_mixture_meV_per_atom": 95}, "structure": {"cell": {"a": 6.902, "c": 9.923}, "sites": [["Ca", "2a", 0, 0, 0], ["Rh", "8i", 0.1714, 0.1714, 0.4244], ["In", "4c", 0, 0.5, 0], ["In", "8i", 0.1791, 0.1791, 0.7073]], "relaxed_in": "r²SCAN", "before_relaxation": {"source": "a calculated one from the Alexandria database", "space_group": "I-42m", "cell": {"a": 6.955, "c": 10.037}, "sites": [["Ca", "2a", 0, 0, 0], ["Rh", "8i", 0.1722, 0.1722, 0.4248], ["In", "4c", 0, 0.5, 0], ["In", "8i", 0.1794, 0.1794, 0.7073]]}}, "notes_on_the_results": {"notes": ["No lower state came from starting with parallel or opposed spins."]}, "run_times": {"relaxation_and_ground_state": ["The learned potential PET-MAD, first guess at the structure, which DFT may not use (11 atoms): 12 s on 4 vCPUs (AMD EPYC).", "r²SCAN single point, 8 runs (11 atoms): from 7 s (5×5×5 k-mesh, light settings) to 24 s (5×5×5 k-mesh, spin-polarised, light settings) on 4 vCPUs (AMD EPYC), summing to 2.4 min.", "r²SCAN single point, 4 runs (spin-polarised, light settings): from 11 s to 16 s (both of those: 22 atoms, 64 k-points) on 16 vCPUs (AMD EPYC), summing to 54 s.", "r²SCAN relaxation (11 atoms, 200 k-points, 5 steps): 11 s on 16 vCPUs (AMD EPYC).", "r²SCAN single point with band energies (11 atoms, 200 k-points, bands at 106 k-points): 17 s on 16 vCPUs (AMD EPYC).", "Together these used 32 vCPU-minutes."]}}